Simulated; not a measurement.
{"what": "Modifying a surface, as before an etch: added HF, on a rearranged form of fluorinated α-Al₂O₃(1-102), with terminal F and bridging F", "coverage": "1 HF molecule in the cell, which is 0.8 per nm², or 1/5 for each (1×1) cell of the unreconstructed face", "series": "The coverage changes, through 1, 2, 4, 6 and 8 in the cell.", "method": "Plane-wave PAW DFT in our DFT code, with a smooth cutoff centred on 570 eV, a Γ-centred 2×2 mesh, a dipole correction, and Gaussian smearing of 0.02 eV, extrapolated to zero. Slabs and gases were relaxed in r²SCAN+rVV10. RPBE, rev-vdW-DF2 and HSE06 are single points on the r²SCAN+rVV10 structures and lattice, and of those only rev-vdW-DF2 has dispersion. The cell keeps the untreated lattice, so a modified layer can be strained. Energies have no zero-point, thermal or spin–orbit terms, and none is a barrier. Each slab's energy had a search for lower electronic states, spin-polarised ones included (a lighter one in HSE06). Each gas is the lowest of a few shapes, in each functional's own lowest spin, which needn't be the measured ground state.", "starting_surface": "Al₆₀F₄₀O₇₀, over 121.7 Å². The slab was cut from the bulk crystal, with 3 layers of five planes, of which the lowest is held. Some of the top layer's O were each exchanged for two F, at places that were sought with the learned potential PET-MAD and ranked in r²SCAN+rVV10. Its back has the same ending, which is held too. All that, and any count in its name, describes the surface as it was first made. A further search with nothing added, on learned potentials and then in DFT, found a rearranged form, which is the start here. Its energy against the first, in eV a cell, is -1.62 in r²SCAN+rVV10, -2.88 in RPBE and -1.61 in rev-vdW-DF2. Back bonds broken: 20 Al–O and 15 Al–F. New ones: none. Atoms other than H, N, O, S and halogens that lie over 1.2 Å from the first places that they best match: 5 Al (up to 1.4 Å). A real surface needn't have this form.", "search": "Basin hopping with short anneals, on the learned potentials PET-MAD-XS and PET-MAD-S (1.6), which have no spin, tried 4,767 structures, with the added atoms on the surface, in its bonds and beneath it. The lowest from a search that began on the surface as it was first made was a start and a candidate too. The lowest structures at a neighbouring coverage (after a further search) were also tried here, first on a learned potential. The surface's own atoms could move, but none was added or lost. A structure didn't count if a molecule had come off (but for a hydride that hydrogen bonds hold), if two like added atoms had bonded, if one lay among the held atoms, or if it stood over 6 Å above the starting top. DFT calculated 18 of them and relaxed 12, with PET-MAD-S choosing the optimiser's steps. The lowest in this cell needn't be the real surface's form, nor one that it can reach.", "known_errors": "This surface's values haven't been checked against measurements. On elemental metals, r²SCAN+rVV10 overbound 14 measured adatoms by a mean 12% of their bonds (0.41 eV), and RPBE erred by 5%. Against nine measured enthalpies of reactions among main-group gases, the bare electronic energies were off by a mean 2% (0.16 eV) in r²SCAN+rVV10, 8% in RPBE, 5% in rev-vdW-DF2 and 2% in HSE06. Against four of tungsten's fluorides, which also lack spin–orbit coupling, r²SCAN+rVV10 overbound by a mean 7% (0.9 eV). Removal energies haven't been checked against measurements, and aren't etch rates. They can jump by several eV between coverages, with how well the hole heals. Of about 1,600 whose remaining atoms another calculation also reached, a fifth were over 10% lower with the rest in its lowest known form. RPBE's removal energies can be far below the others'. In one test each on Si, TiN and HfO₂, relaxing the slabs in RPBE at its own volume raised them by 1, 5 and 19% (up to 0.65 eV), which closed under a fifth of that difference. A second search, twice as hard and from another seed, ended over 0.05 eV a cell above or below the first in 3 of 78 plain overlayers, and in 33 of 76 rebuilt layers. Those 33 differed by a median 3% of the mean reaction energy (0.04 eV), and four by over 10%. On the same structures and one k-point, VASP differed from our DFT code by a mean 0.7% in both 173 reaction energies (0.01 eV) and 100 removal energies (0.03 eV). Lower structures can still have been missed. A rebuilt layer's shift of levels depends on the structure that its search ended in, which all the methods share. In 76 such layers a second search moved it by a mean 22% (0.24 eV) in r²SCAN+rVV10, and by up to 2 eV, with a change of sign. It moved 78 plain overlayers' shifts by a mean 4%, and seven of those by 0.05 to 0.5 eV. ", "reaction_energies_eV (negative is downhill)": [{"reaction": "HF(g) → HF(surface, split or whole)", "methods_on_its_sign": "they disagree, though the two with dispersion agree"}], "taking_off_an_atom": {"about": "The energy to take one atom of the surface into the gas, alone or with ligands from within 5 Å. PET-MAD-S ranked up to 12 unlike atoms that have enough within that reach, mostly with only their own and the nearest others, and DFT relaxed what the easiest of those left behind. That had no further search, so each value is an upper bound on its reaction's energy in this cell. A lone atom was taken from a modified site. Bonds and moves are net changes, since a like atom can drop into the hole. Only these products were tried.", "from_this_surface": [{"leaves_as": "AlF₃(g)", "its_unpaired_electrons_in_r²SCAN+rVV10": 0, "energy_eV": {"RPBE": 2.12, "rev-vdW-DF2": 2.94, "HSE06": 2.83}, "methods_on_the_sign": "they agree", "bonds_cut": {"Al–F": 2}, "its_ligands": "It had 3 of its 3 ligands already.", "atoms_tried": 7, "largest_move_of_the_rest_Å": 0.18}]}, "levels_eV": {"about": "The edges are the highest filled and lowest empty levels on the mesh, from the vacuum over the top face. The whole slab's are often states of its untreated back, so the upper half's take only levels with a third or more of their weight above about the starting slab's middle, and can jump by 1 eV or more as a level crosses that share. They are a thin slab's, which may be surface states, and aren't the bulk's ionisation energy or electron affinity.", "edges": {"r²SCAN+rVV10": {"before": {"whole_slab": [-7.8, -2.03], "upper_half": [-8.48, -2.03]}, "after": {"whole_slab": [-9.63], "upper_half": [-9.75]}}, "HSE06": {"before": {"whole_slab": [-8.93, -1.86], "upper_half": [-9.41, -1.86]}, "after": {"whole_slab": [-10.72, -3.26], "upper_half": [-10.72, -3.26]}}}, "rise_of_the_vacuum_level_over_the_held_atoms'_potential": {"RPBE": 1.78, "rev-vdW-DF2": 1.76, "HSE06": 1.85}}, "other_structures": {"others_that_r²SCAN+rVV10_relaxed_to_within_0.01_to_0.2_eV_a_cell": 5, "some_with_other_sites_or_bonds (which needn't be the next lowest)": [{"r²SCAN+rVV10_energy_above_this_one_eV_a_cell": 0.13, "added_atoms": "1 F bonded to 1 Al; 1 H bonded to 1 O. Broken bonds of the surface's own: 2. New ones: 1."}, {"r²SCAN+rVV10_energy_above_this_one_eV_a_cell": 0.53, "added_atoms": "1 F bonded to 1 Al and 1 H; 1 H bonded to 1 F. Broken bonds of the surface's own: 0."}]}, "structure": {"about": "Relaxed in r²SCAN+rVV10, in Cartesian Å, and without its 110 deepest atoms.", "cell": [[10.798, 0.0, 0.0], [0.674, 11.272, 0.0], [0.0, 0.0, 31.0]], "added": ["F 4.40 2.17 16.10", "H 8.56 8.33 13.91"], "others": ["F 6.60 11.17 15.15", "Al 5.02 1.23 14.93", "F 10.29 0.06 13.87", "F 1.99 4.61 13.84", "F 1.97 7.60 13.81", "F 4.40 9.31 13.80", "F 8.58 7.21 13.79", "F 6.15 5.29 13.78", "F 5.96 2.23 13.78", "F 8.52 9.49 13.77", "F 3.75 0.86 13.75", "F 8.69 4.82 12.42", "F 8.17 1.90 12.42", "F 2.17 2.34 12.42", "F 10.69 6.53 12.41", "F 6.34 0.04 12.41", "F 2.36 11.00 12.40", "F 4.62 6.92 12.39", "F 11.21 9.12 12.38", "F 4.10 4.24 12.38", "F 6.51 8.77 12.37", "Al 11.27 11.17 12.26", "Al 4.66 8.91 12.23", "Al 2.22 4.42 12.23", "Al 1.56 7.67 12.23", "Al 5.75 5.44 12.20", "Al 8.86 6.58 12.15", "Al 8.15 9.92 12.11", "Al 6.48 2.12 12.09", "Al 3.23 0.93 12.06", "O 9.59 10.79 11.47", "O 2.25 6.11 11.46", "O 6.40 3.82 11.45", "O 4.73 1.80 11.45", "O 2.98 8.59 11.44", "O 7.13 6.38 11.44", "O 4.64 10.59 11.43", "O 8.82 8.31 11.41", "O 0.64 4.11 11.40", "O 10.60 1.42 11.38", "Al 8.87 1.37 10.76", "Al 1.09 2.46 10.74", "Al 8.00 4.54 10.71", "Al 0.39 5.70 10.65", "Al 4.56 3.51 10.64", "Al 3.71 6.89 10.64", "Al 10.34 9.12 10.64", "Al 2.79 10.25 10.62", "Al 5.46 0.10 10.61", "Al 6.98 7.99 10.61", "O 6.93 1.32 10.36", "O 4.81 5.43 10.36", "O 2.34 0.90 10.36", "O 0.61 7.64 10.35", "O 7.22 9.91 10.34", "O 9.38 5.86 10.34", "O 2.80 3.58 10.34", "O 5.17 8.12 10.33", "O 1.00 10.29 10.32", "O 8.90 3.12 10.22"]}, "run_times": ["r²SCAN+rVV10 relaxation of the starting surface in our DFT code, with other functionals' single points, 2 runs (170 atoms): 555 to 664 s each on 16 vCPUs (AMD EPYC).", "r²SCAN+rVV10 relaxations of a gas in our DFT code, with other functionals' single points, 2 runs (2 to 4 atoms): 85 to 1,851 s each on 8 vCPUs (AMD EPYC).", "relaxations with the treatment undone, on the learned potential PET-MAD-S (1.6): 60 s on 16 vCPUs (AMD EPYC 9755).", "HSE06 single points in our DFT code, from r²SCAN+rVV10's states, 2 runs (170 to 172 atoms): 44 to 71 s each on one H100.", "basin hopping on the learned potentials PET-MAD-XS and PET-MAD-S (1.6), 5 runs (172 atoms): 3,003 to 4,371 s each on 16 vCPUs (AMD EPYC, Intel Xeon).", "r²SCAN+rVV10 relaxations of a coverage's candidates in our DFT code, with other functionals' single points (172 atoms): 3,830 s on 16 vCPUs (Intel Xeon).", "relaxations with a learned potential, and not DFT, 2 runs (172 atoms): 3 to 7 s each on one shared H100.", "r²SCAN+rVV10 relaxations of the surfaces that products leave behind, in our DFT code, with other functionals' single points (168 atoms): 819 s on 16 vCPUs (Intel Xeon)."]}